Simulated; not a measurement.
{"formula": "CdCr2Se4", "space_group": "Fd-3m", "property": "the electronic and static permittivities, Born charges and optical vibrations at Γ", "method": {"name": "the dielectric response, starting from the crystal as relaxed in r²SCAN+rVV10", "program": "our DFT code", "run_in": "PBEsol+U", "as_run": ["Perturbation theory here doesn't take r²SCAN+rVV10 with spin, so the crystal was relaxed again in PBEsol+U, with a U of 2.8 eV on Cr. Its cell is then the same size, and its gap on the k-mesh is 0.28 eV."], "in_general": "Perturbation theory gives the electronic permittivity and Born charges, without dispersion corrections. Where it can't take the ground state's functional, the crystal is relaxed in another. Harmonic vibrations give the ions' part. Against measurements, r²SCAN's electronic permittivity was typically 5% off (HSE06's 2%), at worst 31% high or 66% low, and the top frequency 3%. Across 120 crystals, r²SCAN's static permittivity was typically 4% off below 20, and 21% above. Our DFT code gives the electrons' response and force constants. A repeat uses VASP. Our own scripts take slopes where VASP gives only forces or Berry phases, impose symmetry and sum rules, find the modes, and apply Gonze and Lee's formulas.", "caveats": ["In our tests on other crystals, without a U, PBEsol's electronic permittivity was typically 10% above measurement, and more at narrow gaps."]}, "notes": ["Our DFT code calculated the response to a field and the vibrations at Γ by perturbation theory in PBEsol+U, for the relaxed crystal, in its magnetic order."], "values": {"electronic_permittivity": 11.93, "static_permittivity": 13.8, "refractive_index": 3.454, "birefringence": 0, "lowest_optical_vibration_at_Γ_in_cm⁻¹": 77, "highest_vibration_at_Γ_without_the_longitudinal_shift_in_cm⁻¹": 294, "highest_vibration_at_Γ_with_the_longitudinal_shift_in_cm⁻¹": 294}, "structure": {"origin_choice": 2, "cell": {"a": 10.761}, "sites": [["Cd", "8a", 0.125, 0.125, 0.125], ["Cr", "16d", 0.5, 0.5, 0.5], ["Se", "32e", 0.2644, 0.2644, 0.2644]], "relaxed_in": "r²SCAN+rVV10", "starting_structure": "a measured one from the Crystallography Open Database"}, "notes_on_the_results": {"notes": ["Perturbation theory here doesn't take r²SCAN+rVV10 with spin, so the crystal was relaxed again in PBEsol+U, with a U of 2.8 eV on Cr. Its cell is then the same size, and its gap on the k-mesh is 0.28 eV. In our tests on other crystals, without a U, PBEsol's electronic permittivity was typically 10% above measurement, and more at narrow gaps.", "Electronic permittivity ε∞, with the ions held: 11.93. Well below the gap and above the vibrations, the mean gives a refractive index of 3.454.", "Born charges in e, as means over directions: Cd +2.18, Cr +1.53 (principal values +0.80, +0.80 and +2.99), Se −1.31.", "Static permittivity, with the ions free and the cell held: 13.8. Of the 1.91 that the ions add to the mean, 0.92 comes from the vibration at 272 cm⁻¹ (kinetic energy 75% Cr and 25% Se), 0.69 from that at 77 cm⁻¹ (47% Cd, 41% Se and 12% Cr) and 0.30 from that at 179 cm⁻¹ (52% Se, 31% Cd and 17% Cr). The polar vibrations' mean frequency, weighted by what each adds and taken over inverse squares, is 118 cm⁻¹.", "Optical vibrations at Γ, without the longitudinal shift, in cm⁻¹: 77* (×3), 81 (×3), 83 (×3), 136 (×2), 137 (×3), 147 (×2), 158 (×3), 179* (×3), 204, 207 (×3), 221, 241 (×2), 249 (×3), 272* (×3), 285* (×3), 294. Those marked * are infrared-active. The lowest one's kinetic energy is 47% Cd, 41% Se and 12% Cr, and the highest one's 91% Cr. With the field that a long polar wave brings, the polar vibrations reach 285 cm⁻¹ at most, so the highest frequency is still the 294 of one that isn't polar."]}, "run_times": {"this_calculation": ["Our DFT code, PBEsol+U single point, 14 runs (14 atoms, spin-polarised): from 9 s (16 k-points, light settings) to 38 s (128 k-points) on 4 vCPUs (Intel Xeon), summing to 5.6 min.", "Our DFT code, PBEsol+U search for the lowest filling of the orbitals, 2 runs (14 atoms, 2×2×2 k-mesh, spin-polarised, light settings): 12 to 16 s each on 4 vCPUs (Intel Xeon).", "Our DFT code, PBEsol+U relaxation (14 atoms, 4×4×4 k-mesh, spin-polarised, 4 steps): 1.7 min on 4 vCPUs (Intel Xeon).", "Our DFT code, PBEsol+U single point with band energies, 2 runs (14 atoms, 5×5×5 k-mesh, spin-polarised): 85 s (bands at 19 k-points) and 96 s (bands at 33 k-points) on 4 vCPUs (Intel Xeon).", "Our DFT code, PBEsol+U DFPT Γ-point phonons, permittivity and Born charges with their ground state (14 atoms, 5×5×5 k-mesh, 10×10×10 k-mesh for the field's response in a reduced basis, spin-polarised): 5.1 min on 32 vCPUs (AMD EPYC).", "Together these used 3.5 vCPU-hours."]}}